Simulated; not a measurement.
{"formula": "NiMn4O8", "space_group": "C2/m", "property": "band gap", "method": {"name": "HSE06, without phonons or spin–orbit coupling", "program": "dft", "known_error": "In our tests HSE06 and r²SCAN disagreed on which magnets are half-metals, as on Co₂MnSi and Co₂FeSi, and we have no test of one spin's gap against measurement."}, "notes": ["HSE06 exaggerates a metal's splitting of the spins, and can make a half-metal of one that really has no such gap, or no moments.", "The calculation keeps the crystal's symmetry, so it could miss a gap that needs orbitals or charges to order, or atoms to pair.", "The remaining notes are on the crystal's structure and ground state.", "r²SCAN+U can choose the wrong magnetic order, or give one to a crystal that really has none."], "caution": "The crystal's structure or ground state is in some doubt; see the notes after the results.", "values": {"band_gap_eV": 0.0, "gap_of_one_spin_eV": 3.49, "sizes_of_the_largest_moments_within_atomic_spheres_μB": {"Mn": 3.97, "Ni": 1.46}}, "structure": {"cell": {"a": 10.168, "b": 5.718, "c": 5.855, "beta": 123.65}, "sites": [["Ni", "2a", 0, 0, 0], ["Mn", "2b", 0, 0.5, 0], ["Mn", "2c", 0, 0, 0.5], ["Mn", "4e", 0.25, 0.25, 0], ["O", "4i", 0.2336, 0, 0.1954], ["O", "4i", 0.2468, 0, 0.778], ["O", "8j", 0.0259, 0.2536, 0.7897]], "relaxed_in": "r²SCAN+U (U = 2.4 eV on Ni and 1.7 eV on Mn)", "starting_structure": "a calculated one from the Materials Project"}, "ground_state": {"method": "r²SCAN+U", "program": "dft", "energy_above_hull_meV_per_atom": 118, "band_gap_eV": 0.0, "magnetic_order": "ferrimagnetic", "kind_of_order_is_decided_in_this_method": false}, "notes_on_the_results": {"notes": ["It is a half-metal in HSE06: the minority spin has a gap of 3.49 eV, with the Fermi level about 1.6 eV above the gap's lower edge.", "In r²SCAN+U it is a half-metal too.", "The remaining notes are on the crystal's structure and ground state.", "Another structure of this formula, one from Alexandria in space group C2/m too but with its atoms arranged differently, lies 58 meV per atom below the crystal.", "The magnetic order is undecided, since the lowest states are too close to rank with confidence.", "The crystal comes out as a metal with its U, which suits insulators: a U favours moments, and an order of charges or orbitals that would open a gap can be missed."]}, "run_times": {"this_property": ["HSE06 single point with band energies, 2 runs (13 atoms, 5×5×5 k-mesh, bands at 15 k-points, spin-polarised): 63 to 83 s each on 16 vCPUs (AMD EPYC).", "PBEsol+U single point, 6 runs (13 atoms, 16 k-points, spin-polarised): 5 to 7 s each on 4 vCPUs (AMD EPYC), summing to 34 s.", "PBEsol+U search for the lowest filling of the orbitals (13 atoms, 16 k-points, spin-polarised, light settings): 15 s on 4 vCPUs (AMD EPYC).", "Together these used 42 vCPU-minutes."]}}